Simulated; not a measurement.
{"formula": "C6H12PN3S", "space_group": "R3m", "property": "effective masses", "method": {"name": "r²SCAN+rVV10 without spin–orbit coupling or phonons, as the bare bands' conductivity masses, averaged over each edge's carriers at 300 K", "program": "The DFT code and BoltzTraP2 26.3.1"}, "notes": ["A carrier's mass is the harmonic mean over directions.", "The distance to the next band is the least at one k-point, among the states within 0.1 eV of the edge.", "Coordinates of k are in the reciprocal axes of the conventional cell.", "The remaining notes are on the crystal's structure and ground state.", "In a crystal of molecules, the gap in r²SCAN+rVV10 was typically 35 to 45% narrower than by G₀W₀ in our tests."], "caution": "Some of these results are doubtful; see the notes after them.", "structure": {"cell": {"a": 9.197, "c": 8.194}, "sites": [["C", "9b", 0.0865, 0.9135, 0], ["C", "9b", 0.2315, 0.7685, 0.4353], ["H", "9b", 0.0876, 0.9124, 0.1336], ["H", "9b", 0.1511, 0.8489, 0.9549], ["H", "18c", 0.0997, 0.3925, 0.3987], ["P", "3a", 0, 0, 0.6642], ["N", "9b", 0.2441, 0.7559, 0.6131], ["S", "3a", 0, 0, 0.4254]], "relaxed_in": "r²SCAN+rVV10", "starting_structure": "a measured one from the Crystallography Open Database"}, "values": {"electron_mass_mₑ": 1.0, "electron_masses_by_direction_mₑ": {"in the ab plane": 1.2, "along c": 0.8}, "electron_density_of_states_mass_mₑ": 2.3, "effective_density_of_conduction_states_at_300_K_per_cm3": 8.9e+19, "conduction_bottom_at": "zone-boundary point k = (0.5, 0.5, 0)", "distance_to_the_next_conduction_band_eV": 0.35, "hole_mass_mₑ": 3.0, "hole_masses_by_direction_mₑ": {"in the ab plane": 3.7, "along c": 2.2}, "hole_density_of_states_mass_mₑ": 4.9, "effective_density_of_valence_states_at_300_K_per_cm3": 2.7e+20, "valence_top_at": "zone-boundary point k = (0, 1, 0.5)", "distance_to_the_next_valence_band_eV": 0.0}, "ground_state": {"method": "r²SCAN+rVV10", "program": "dft", "energy_above_hull_meV_per_atom": 201, "magnetic_order": "none"}, "notes_on_the_results": {"notes": ["Two bands meet at the valence top, to within 5 meV."], "on_the_method": {"known_error": "We have no test on crystals of molecules or on bands as narrow as its holes', whose masses depend strongly on the functional, and whose real carriers often hop as small polarons."}}, "run_times": {"this_property": ["r²SCAN+rVV10 single point with band energies, 5 runs (23 atoms, 54 k-points): from 8 s to 14 s (both of those: bands at 320 k-points) on 16 vCPUs (AMD EPYC), summing to 56 s.", "BoltzTraP2, band interpolation and Boltzmann transport (23 atoms, 4 bands, 479 irreducible k-points): 6 s on 4 vCPUs (AMD EPYC).", "Together these used 15 vCPU-minutes."]}}